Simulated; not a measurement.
{"step": "CH3CH2I* → CH2CH2I* + H*", "covered_by": "cod*, 2 in the cell, or 1.3 a nm²", "abbreviations": {"cod": "1,5-cyclooctadiene, C8H12"}, "face": "Ru(0001)", "about": "Part of a network of reactions for the thermal atomic layer deposition of Ru on itself. The slab was cut from the crystal at rev-vdW-DF2's lattice (a = 2.711, c = 4.276 Å), and is 6.4 Å thick, with its lowest 50% of atoms held. In rev-vdW-DF2's tests of this slab with Cl, CO and an adatom, a finer k-mesh than the energies' moved an energy of adsorption by up to 0.01 eV (0.5%), a wider cell (where the site was the same) by 0.01 eV (0.6%), and more held layers by 0.07 eV (3.3%), where the percentages are of those energies' mean size.", "method": "Plane-wave PAW DFT in our DFT code. rev-vdW-DF2 made the structures and vibrations, from starts that learned potentials proposed, and r²SCAN+rVV10, optB88-vdW and RPBE are single points on those structures. optB88-vdW is close kin to rev-vdW-DF2, so their agreement shows little. RPBE has no dispersion, so it binds large fragments too weakly, to the slab and to each other. A star marks what is adsorbed. Energies are electronic, with no zero-point energy unless they say so. PET-MAD ran with D3 dispersion. The slab is Ru100, with its lowest 50 atoms held, in a cell of 1.59 nm² by 25 Å, with a dipole correction. Its k-mesh is 2×2 shifted for structures and 3×3 shifted for energies, which are extrapolated from a Gaussian smearing of 0.2 eV. Each energy had a search for lower electronic states. rev-vdW-DF2's also tested for a magnet, and the other methods have spin only where it found one. In a bond or a structure the slab's atoms are marked (s) and the layer's (l), and z is from the slab's highest atom under the layer alone. Atoms count as bonded within 1.22 times the sum of their covalent radii plus 0.1 Å, and hollows of different stacking aren't told apart. Wavenumbers are with the slab held still, so by the reduced mass the stretch of a bond to one of its atoms is too low, by up to about half where that atom is much the lighter. The layer is held still too, so the stretch of a heavy atom's bond to one of its light atoms can be several times too low. The layer's copies are spectators, and whatever the equation names is added to them. Every structure has that same count, which stay whole on the slab but are arranged anew, and its energy is taken against the layer alone, as its own search arranged it, which needn't be the lowest way. What is added can squeeze the spectators into the rest of a small cell, which can cost more than on a wide face at this coverage. Only a metal atom that is added, bare or in a complex, may bond to spectators, and not if one of its ligands is their like. Any other bond to one counts as another species, and so as another step. Whether such a layer would form, or last at a process's temperature, isn't tested here. Each reactant and product is at its lowest found, in a cell of its own with the whole layer.", "the_layer_alone_in_rev-vdW-DF2": {"copies_by_their_bonds": {"C to 2 Ru (×4); H to 1 Ru (×4)": 1, "C to 1 Ru (×4); H to 1 Ru (×2)": 1}}, "search": "The learned potential PET-MAD began 18 scans and 40 guesses with the bonds half made, tried tops in 112 further arrangements of the spectators, and refined the lowest. DFT tried 3 of its lowest paths, and a lower one may exist. Moves between sites, of the spectators too, are taken to be faster than the step.", "known_errors": ["Against 15 barriers of small molecules on Ru, Rh, Ir and NiAl, derived from measurements (three are those of functionals that match molecular beams, one of them RPBE), the mean absolute error was 0.41 eV (46% of the mean size) in rev-vdW-DF2, 0.50 (55%) in r²SCAN+rVV10, 0.35 (39%) in optB88-vdW and 0.16 (18%) in RPBE. On average rev-vdW-DF2 put the 7 from the gas 0.56 eV (77%) too low, the 5 splittings on the surface 0.29 eV (31%) too low and the 3 recombinations 0.28 eV (22%) too high. In rev-vdW-DF2, 29 differences between them of over 0.2 eV (0.87 on average) were 58% off, and 86% had the right sign. So rev-vdW-DF2 missed our pass mark (0.2 eV and 25%, with differences under 50% off and 85% right in sign). RPBE met it. Trends between faces are barely tested. No measured case had a halogen, a precursor or a large ligand, or was on Mo or a silicide.", "That check is of clean faces. Among spectators only two values were checked, water's binding among O on Ru and CO's barrier to burning among O on Rh (with 0.44 of a layer, against the measured 0.5), and the mean absolute error was 0.18 eV (20% of the mean size) in rev-vdW-DF2, 0.33 (37%) in r²SCAN+rVV10, 0.18 (21%) in optB88-vdW and 0.27 (30%) in RPBE. These are too few for a pass.", "A lower arrangement may exist. A fragment that is no step's reactant has seldom had such a start.", "Of 161 random states and tops on covered faces, a search twice as long from another seed found one lower by over 0.1 eV for 29 (18%), by 1.12 eV at most, and only a higher one for 25. It found one for 1 of the 2 that had none.", "In 14 random cases with no spin in the narrower cells, VASP's r²SCAN+rVV10 gave the saddles' heights over their two ends within 0.008 eV of this program's on average (1.0% of their mean size), and 0.04 eV at worst."], "outcome": "The top is a saddle that was converged on DFT's forces, with a negative curvature along its mode. DFT relaxations from its two sides gave the structures before and after it. Those could stop at 0.05 eV/Å, so either may be a shelf and no true minimum. The saddle's mode hardly changes the reacting C–H distance, so it's mainly another motion, such as a turn, a slide or an approach to the slab.", "top_above_the_reactants_eV": {"covered": {"rev-vdW-DF2": 0.1, "r²SCAN+rVV10": 0.12, "optB88-vdW": 0.1, "RPBE": 0.14, "range": "0.04 eV, 35% of their mean size (0.02 eV without RPBE)"}, "clean": {"rev-vdW-DF2": 0.1, "r²SCAN+rVV10": 0.13, "optB88-vdW": 0.11, "RPBE": 0.17}}, "top_above_the_free_molecule_eV": {"covered": {"rev-vdW-DF2": -1.12, "r²SCAN+rVV10": -1.28, "optB88-vdW": -1.13, "RPBE": -0.04, "range": "1.24 eV, 139% of their mean size (0.16 eV without RPBE)", "signs": "agree"}, "clean": {"rev-vdW-DF2": -1.33, "r²SCAN+rVV10": -1.51, "optB88-vdW": -1.28, "RPBE": -0.28}}, "rise_of_the_top_from_the_clean_face_eV": {"rev-vdW-DF2": 0.2, "r²SCAN+rVV10": 0.23, "optB88-vdW": 0.15, "RPBE": 0.24, "range": "0.09 eV, 44% of their mean size (0.08 eV without RPBE)", "signs": "agree"}, "rates": {"about": "By transition-state theory, at kT/h over the highest in free energy of the top and the two sides, with no tunnelling, diffusion or count of equivalent paths. Where two fragments meet, a constant is per site, and is to be multiplied by both coverages. The adsorbate's atoms vibrate harmonically on a rigid slab, with imaginary modes and those under 50 cm⁻¹ raised to that, which understates the entropy of what is loosely bound. They leave out the layer's own vibrations and the entropy of its arrangements. The products apart have no energy here, so no rise to them is counted.", "°C": [200, 300, 400], "forward": {"rev-vdW-DF2_zero_point_change_to_the_top_eV": -0.07, "rev-vdW-DF2_prefactor_over_the_top_at_300_°C_per_s": "7.3e+12", "log10_rate_constant_per_s": {"rev-vdW-DF2": [12.5, 12.6, 12.7], "r²SCAN+rVV10": [12.3, 12.4, 12.5], "optB88-vdW": [12.5, 12.6, 12.7], "RPBE": [12.1, 12.3, 12.4], "range": [0.4, 0.3, 0.3], "range_without_RPBE": [0.2, 0.2, 0.2]}}, "from_the_gas": {"about": "Of an ideal gas that is trapped at every collision, and then either leaves or takes this step, on 15 sites a nm². It assumes a free way to where the path begins, which may be a ready hole in the layer, so the real chance may be orders of magnitude lower.", "collisions_per_site_and_s_at_10_Pa": [6500.0, 5900.0, 5400.0], "log10_chance_per_collision_if_the_way_in_is_free": {"rev-vdW-DF2": [0.0, 0.0, 0.0], "r²SCAN+rVV10": [0.0, 0.0, 0.0], "optB88-vdW": [0.0, 0.0, 0.0], "RPBE": [-2.5, -2.5, -2.5], "range": [2.5, 2.5, 2.5], "range_without_RPBE": [0.0, 0.0, 0.0]}}}, "in_rev-vdW-DF2": {"apart": {"CH3CH2I*": "I to 3 Ru", "H*": "H to 3 Ru"}, "along_the_path": {"before": {"eV_against_the_top_on_the_structures_mesh": -0.12, "parting_C1–H4_Å": 1.1, "bonded": "I to 3 Ru"}, "top": {"eV_against_the_top_on_the_structures_mesh": 0.0, "parting_C1–H4_Å": 1.15, "bonded": "I to 3 Ru"}, "after": {"eV_against_the_top_on_the_structures_mesh": -1.06, "parting_C1–H4_Å": 3.66, "bonded": "H to 3 Ru; I to 3 Ru"}}, "at_the_top": {"bonds_to_the_slab_Å": {"I8–Ru(s)": [2.73, 2.73, 2.86]}, "own_bonds_Å": {"C1–H2": 1.1, "C1–H3": 1.1, "C1–H4": 1.15, "C1–C5": 1.47, "C5–H6": 1.09, "C5–H7": 1.09, "C5–I8": 2.54}, "bader_charge_e": -0.1, "bader_charges_e": {"C1": 0.01, "H2": 0.01, "H3": 0.01, "H4": -0.01, "C5": -0.12, "H6": 0.02, "H7": 0.02, "I8": -0.04}, "work_function_eV": {"the_layer_alone": 3.68, "with_it": 3.46}, "wavenumbers_cm-1": "105i 38 55 60 68 103 118 189 271 606 815 851 955 1064 1150 1255 1330 1397 1427 2307 2940 3018 3026 3111", "to_the_nearest_spectators_Å": ["H2–H(l) 2.60", "I8–H(l) 3.67"], "structure_Å": "C1 0.00 0.00 2.77; H2 0.26 -1.03 3.06; H3 0.89 0.64 2.81; H4 -0.21 -0.12 1.64; C5 -1.16 0.54 3.49; H6 -1.88 -0.17 3.90; H7 -1.03 1.44 4.09; I8 -2.76 1.59 1.81; Ru(s) -2.86 0.06 -0.46; Ru(s) -4.23 2.45 -0.49; Ru(s) -1.50 2.44 -0.46; H(l) 2.43 -1.88 1.91; H(l) -5.55 3.95 2.13"}}, "notes": ["CH2CH2I* has no energy on this layer, as no state was found in which both stay whole, with no bond between them that would count as another species.", "Some of the clean face's values are from a cell of another width.", "On the clean face, the saddle's mode hardly changes the reacting C–H distance, so it's mainly another motion, such as a turn, a slide or an approach to the slab.", "Past the top further bonds part, to give C2H4* + H* + I*, so the path doesn't end at the equation's products."], "doubts": ["The barrier to getting through the layer from the gas has no estimate here, and may be what limits this step."], "run_times": ["a search for a fragment's layers with the learned potential PET-MAD (260 atoms): 7,534 s on 16 vCPUs (AMD EPYC).", "anneals by molecular dynamics, and relaxations with a learned potential, and not DFT (140 atoms): 61 s on one shared H100.", "relaxations with a learned potential, and not DFT (140 atoms): 1 s on one shared H100.", "rev-vdW-DF2 relaxation of a slab in our DFT code, 4 runs (140 atoms): 224 to 499 s each on 16 vCPUs (AMD EPYC).", "rev-vdW-DF2 single point on a slab in our DFT code, with a search for lower electronic states, 3 runs (140 to 148 atoms): 154 to 1,767 s each on 16 vCPUs (AMD EPYC, Intel Xeon).", "a search for a fragment's poses with the learned potential PET-MAD (108 atoms): 499 s on 16 vCPUs (AMD EPYC).", "a search for a step's saddles with the learned potential PET-MAD, 2 runs (108 to 148 atoms): 1,477 to 1,918 s each on 16 vCPUs (AMD EPYC, Intel Xeon).", "a search for a fragment's poses among spectators with the learned potential PET-MAD (148 atoms): 472 s on 16 vCPUs (Intel Xeon).", "rev-vdW-DF2 search for a saddle and its ends in our DFT code, with the learned potential PET-MAD choosing the steps (148 atoms): 6,269 s on 16 vCPUs (Intel Xeon).", "r²SCAN+rVV10 single point on a slab in our DFT code, with a search for lower electronic states, 2 runs (140 to 148 atoms): 349 to 619 s each on 16 vCPUs (AMD EPYC).", "optB88-vdW single point on a slab in our DFT code, with a search for lower electronic states, 2 runs (140 to 148 atoms): 165 to 182 s each on 16 vCPUs (AMD EPYC, Intel Xeon).", "RPBE single point on a slab in our DFT code, with a search for lower electronic states, 2 runs (140 to 148 atoms): 106 to 126 s each on 16 vCPUs (AMD EPYC, Intel Xeon).", "rev-vdW-DF2 force constants of an adsorbate by finite differences in our DFT code, 2 runs (148 atoms): 1,490 to 1,700 s each on 16 vCPUs (Intel Xeon)."]}